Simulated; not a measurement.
{"formula": "NiV9O15", "space_group": "P-1", "property": "band gap", "method": {"name": "HSE06, without phonons or spin–orbit coupling", "program": "dft", "known_error": "In our tests HSE06 and r²SCAN disagreed on which magnets are half-metals, as on Co₂MnSi and Co₂FeSi, and we have no test of one spin's gap against measurement."}, "notes": ["Those differ slightly, which adds to the error of any difference between the runs, and can by itself fail a check.", "HSE06 exaggerates a metal's splitting of the spins, and can make a half-metal of one that really has no such gap, or no moments.", "The calculation keeps the crystal's symmetry, so it could miss a gap that needs orbitals or charges to order, or atoms to pair.", "The remaining notes are on the crystal's structure and ground state.", "r²SCAN+U can choose the wrong magnetic order, or give one to a crystal that really has none."], "caution": "The crystal's structure or ground state is in some doubt; see the notes after the results.", "values": {"band_gap_eV": 0.0, "gap_of_one_spin_eV": 4.19, "sizes_of_the_largest_moments_within_atomic_spheres_μB": {"Ni": 1.66, "V": 1.52}}, "structure": {"cell": {"a": 7.411, "b": 8.69, "c": 8.937, "alpha": 80.84, "beta": 71.94, "gamma": 66.97}, "sites": [["Ni", "2i", 0.1673, 0.2418, 0.2193], ["V", "2i", 0.0334, 0.1595, 0.9787], ["V", "2i", 0.0636, 0.038, 0.6173], ["V", "2i", 0.1307, 0.3594, 0.5754], ["V", "2i", 0.2299, 0.5605, 0.1807], ["V", "2i", 0.2673, 0.4435, 0.8217], ["V", "2i", 0.3287, 0.7615, 0.7816], ["V", "2i", 0.37, 0.6408, 0.4215], ["V", "2i", 0.4313, 0.9611, 0.3773], ["V", "2i", 0.4765, 0.8387, 0.0157], ["O", "2i", 0.0729, 0.3411, 0.8195], ["O", "2i", 0.0839, 0.9889, 0.8366], ["O", "2i", 0.0951, 0.6773, 0.8431], ["O", "2i", 0.1091, 0.4216, 0.3621], ["O", "2i", 0.1108, 0.7273, 0.3643], ["O", "2i", 0.1272, 0.0578, 0.3774], ["O", "2i", 0.272, 0.7382, 0.0235], ["O", "2i", 0.292, 0.0732, 0.0309], ["O", "2i", 0.2948, 0.3866, 0.0335], ["O", "2i", 0.3098, 0.1201, 0.5608], ["O", "2i", 0.3102, 0.8169, 0.5639], ["O", "2i", 0.3282, 0.462, 0.5773], ["O", "2i", 0.4788, 0.1374, 0.2236], ["O", "2i", 0.4835, 0.4786, 0.2411], ["O", "2i", 0.4885, 0.7839, 0.24]], "relaxed_in": "r²SCAN+U (U = 2.4 eV on Ni and 1 eV on V)", "starting_structure": "a calculated one from the Materials Project"}, "ground_state": {"method": "r²SCAN+U", "program": "dft", "energy_above_hull_meV_per_atom": 16, "band_gap_eV": 0.0, "magnetic_order": "ferrimagnetic", "kind_of_order_is_decided_in_this_method": false}, "notes_on_the_results": {"notes": ["The bands touch, cross or nearly do, so any gap is under 0.05 eV.", "The band edges aren't followed once the gap has closed, so how far the bands overlap or have crossed is unknown.", "It is a half-metal in HSE06: the minority spin has a gap of 4.19 eV, with the Fermi level about 2.0 eV above the gap's lower edge.", "In r²SCAN+U it is a half-metal too.", "The remaining notes are on the crystal's structure and ground state.", "The lowest calculated mixture of competing phases rests on the fitted energy of Ni, with which that metal's compounds are usually off by 0.1 eV for each of its atoms, and seldom by over 0.3. Alloys and other metal-rich compounds of Ni are left out in r²SCAN+U, and one of them might lower the mixture.", "The magnetic order is undecided, since the lowest states are too close to rank with confidence.", "The crystal comes out as a metal with its U, which suits insulators: a U favours moments, and an order of charges or orbitals that would open a gap can be missed."]}, "run_times": {"this_property": ["HSE06 single point with band energies (50 atoms, 3×3×3 k-mesh, bands at 10 k-points, spin-polarised): 5.7 min on 32 vCPUs (AMD EPYC).", "PBEsol+U single point, 2 runs (50 atoms, 8 k-points, spin-polarised): 29 to 73 s each on 4 vCPUs (AMD EPYC).", "PBEsol+U search for the lowest filling of the orbitals (50 atoms, 8 k-points, spin-polarised, light settings): 2.8 min on 16 vCPUs (AMD EPYC).", "HSE06 single point with band energies (50 atoms, 3×3×3 k-mesh, bands at 10 k-points, spin-polarised): 49 min on 32 vCPUs (AMD EPYC).", "Together these used 30 vCPU-hours."]}}